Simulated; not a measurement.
{"formula": "ZrBeHg", "space_group": "Cmcm", "property": "orbital make-up of the electronic states", "method": {"name": "r²SCAN, with Löwdin's projections of the states", "program": "our DFT code", "known_error": "In our tests on 61 crystals, our DFT code and VASP agreed within 0.05 eV on a centre and 1 point on a share nine times in ten, but another choice of orbitals often changes a share by 10 to 60% of itself, and typically moves a centre by 0.1 eV, or by 0.3 for an early metal's d and 0.7 for a metal's p."}, "notes": ["Our DFT code projects the states on free atoms' orbitals, made orthogonal by Löwdin's method, and our own script averages over energy, so counts and shares are approximate.", "A shell's centre is the mean energy of the middle 80% of its filled states, over all its element's atoms, and its marks are the means around their 10% and 90% points. Its count includes its share of the bonds, so a formally empty shell has one too.", "Energies are from the Fermi level, and states are counted down to −17 eV. A shell may have gaps between its marks, so its centre is a mean and needn't be a level. Weight in a distant band can pull a mark far out, and the centre too.", "Densities of states are of both spins, and are converged to about 5%, except beside narrow peaks and in dips. Those at the Fermi level are averaged over about 0.1 eV, so beside a steep edge they take in its tail.", "The rest of the states lies in shells that aren't named, such as most elements' outer s, or in no orbital, as between the atoms. Most metals' empty p shells aren't projected on, so their neighbours' counts and shares take in part of that weight.", "These states are calculated without spin–orbit coupling, which would split Hg 5d."], "structure": {"cell": {"a": 3.725, "b": 15.33, "c": 3.623}, "sites": [["Zr", "4c", 0, 0.0865, 0.25], ["Be", "4c", 0, 0.4643, 0.25], ["Hg", "4c", 0, 0.301, 0.25]], "relaxed_in": "r²SCAN", "starting_structure": "a calculated one from the Open Quantum Materials Database"}, "values": {"filled_shells": {"Zr 4d": {"electrons_per_atom": 3.1, "centre_eV": -1.72, "lower_mark_eV": -5.2, "upper_mark_eV": -0.3}, "Hg 5d": {"electrons_per_atom": 9.9, "centre_eV": -8.07, "lower_mark_eV": -8.8, "upper_mark_eV": -7.2}}, "states_at_the_fermi_level_per_eV_per_atom": 0.37, "mean_states_per_eV_per_atom_in_ranges_from_the_fermi_level": {"−1.5 to 0 eV": 0.67, "−0.3 to 0 eV": 0.42, "0 to 0.3 eV": 0.34, "0 to 1.5 eV": 0.61}, "shares_at_the_fermi_level_percent": {"Zr 4d": 70, "Hg 5d": 2, "the rest": 28}, "states_at_the_fermi_level_per_eV_per_atom_of_its_element": {"Zr 4d": 0.78, "Hg 5d": 0.018}}, "ground_state": {"method": "r²SCAN", "program": "our DFT code", "energy_above_hull_meV_per_atom": 0, "magnetic_order": "none"}, "notes_on_the_results": {"notes": ["Within 1.5 eV of the Fermi level the density of states, per eV and atom and averaged over about 0.1 eV, is highest (1.08) at +1.30 eV. Within 1.5 eV of the Fermi level it is lowest (0.29) at +0.30 eV."]}, "run_times": {"this_property": ["Our DFT code, r²SCAN single point with density of states (6 atoms, 10×10×10 k-mesh, 18×18×18 k-mesh for the density of states): 29 s on 16 vCPUs (Intel Xeon)."]}}